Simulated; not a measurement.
{"formula": "Na4Y3PuSe8", "space_group": "R-3m", "property": "relaxed structure and formation energy", "method": {"name": "r²SCAN+rVV10", "program": "dft", "known_error": "On compounds of Pa to Cm in our tests, with or without rVV10, it missed over 50 measured formation enthalpies by 0.07 to 0.08 eV per atom and 147 volumes by 2.2% on average."}, "notes": ["A learned potential took the relaxation's first steps, and DFT finished it. No distortion of lower symmetry was looked for, except any that an order of spins or orbitals brings, so the crystal may be unstable against one.", "The values with spin–orbit coupling rest on a further run, with no atom moved and the spins started along c. All the others leave it out. With Pa to Cm we haven't tested the coupling's effect on the formation energy against measurement, and it can differ much between functionals and between programs.", "The hull is built from a list of measured and predicted phases of these elements, in the same method. Most of those were relaxed by a learned potential and then loosely by DFT, which in a few left the potential's cell as it was.", "In our tests the cohesive energies of 22 transition metals missed by 0.4 eV per atom on average, and a compound carries its elements' errors in proportion.", "In our tests the cohesive energies of Th to Cm missed by up to 1 eV per atom.", "The density takes Pu's mass number as 244.", "A label such as Na1 counts that element's sites, in the structure's order.", "The formation energy is relative to bcc Na, hcp Y (ferromagnetic in r²SCAN+rVV10, unlike the real metal; the moments lower that metal by about 40 meV per Y atom), distorted δ-Pu (not its usual form, antiferromagnetic in r²SCAN+rVV10, unlike the real metal) and trigonal Se.", "Our list of phases has no other structure of this formula, so none was compared.", "A partly filled 5f shell has several states in r²SCAN, and a calculation can end in one that is up to 0.1 eV per atom above the lowest, with another gap and another ranking of the magnetic orders.", "The moments on plutonium are the spins alone, without the orbital moment, which opposes the spin and is usually as large or larger. The real moments on plutonium, and their order, may be quite different, or they may vanish. With five 5f electrons plutonium's real moment is about 1 μB at most, and with six it is zero, so a larger spin here doesn't mean a larger real moment.", "Plutonium has no stable isotope, so this crystal is radioactive.", "With spin–orbit coupling a gap in r²SCAN+rVV10 is usually too narrow, so it needn't be nearer the real one than the gap without.", "r²SCAN+rVV10 can choose the wrong magnetic order, or give one to a crystal that really has none."], "caution": "Some of these results are doubtful; see the notes after them.", "structure": {"cell": {"a": 8.285, "c": 20.56}, "sites": [["Na", "3a", 0, 0, 0], ["Na", "9e", 0.5, 0, 0], ["Y", "9d", 0.5, 0, 0.5], ["Pu", "3b", 0, 0, 0.5], ["Se", "6c", 0, 0, 0.2444], ["Se", "18h", 0.1642, 0.8358, 0.0885]], "relaxed_in": "r²SCAN+rVV10", "before_relaxation": {"source": "a calculated one from the Alexandria database", "space_group": "R-3m", "cell": {"a": 8.34, "c": 20.975}, "sites": [["Na", "3a", 0, 0, 0], ["Na", "9e", 0.5, 0, 0], ["Y", "9d", 0.5, 0, 0.5], ["Pu", "3b", 0, 0, 0.5], ["Se", "6c", 0, 0, 0.2434], ["Se", "18h", 0.165, 0.835, 0.0899]]}}, "values": {"formation_energy_eV_per_atom": -1.936, "energy_above_hull_meV_per_atom": 1, "cohesive_energy_eV_per_atom": 4.62, "band_gap_eV": 0.97, "density_g_per_cm3": 5.03, "volume_Å3_per_atom": 25.46, "magnetic_order": "antiferromagnetic", "kind_of_order_is_decided_in_this_method": true, "net_moment_μB_per_formula_unit": 0.0, "formation_energy_with_spin_orbit_eV_per_atom": -1.93, "band_gap_with_spin_orbit_eV": 0.83, "dimensions_of_bonding": 3, "is_polar": false, "nearest_neighbours_Å": {"Y–Se": 2.87, "Pu–Se": 2.91, "Na–Se": 2.98}, "neighbours": {"Na1": "6 Se at 2.98 Å [NaSe₆ octahedron, angles 87 to 93°]", "Na2": "6 Se (2 at 3.01 and 4 at 3.02 Å) [NaSe₆ octahedron, angles 87 to 93°]", "Y": "6 Se (4 at 2.87 and 2 at 2.88 Å) [YSe₆ octahedron]", "Pu": "6 Se at 2.91 Å [PuSe₆ octahedron]", "Se1": "3 Y at 2.88 Å and 3 Na at 3.01 Å", "Se2": "2 Y at 2.87 Å, 1 Pu at 2.91 Å and 3 Na (1 at 2.98 and 2 at 3.02 Å)"}, "lowest_mixture_of_other_formulas": [{"formula": "NaYSe2", "space_group": "R-3m", "share_of_atoms": 0.75, "formation_energy_eV_per_atom": -1.995, "structure_is_from": "the Materials Project"}, {"formula": "NaPuSe2", "space_group": "R-3m", "share_of_atoms": 0.25, "formation_energy_eV_per_atom": -1.763, "structure_is_by_analogy": true}], "energy_above_that_mixture_meV_per_atom": 1}, "notes_on_the_results": {"notes": ["Through its 6 Se, Na1 shares edges with 6 Na and 6 Y, and corners with 6 Pu. Through its 6 Se, Na2 shares edges with 6 Na, 4 Y and 2 Pu, and corners with 6 Y. Through its 6 Se, Y shares edges with 6 Na, 4 Y and 2 Pu, and corners with 6 Na. Through its 6 Se, Pu shares edges with 6 Na and 6 Y, and corners with 6 Na.", "Whether the band gap is direct is left open, since the calculated cell, of 32 atoms, is nearly 8 copies of a smaller one, whose bands it folds together. r²SCAN puts the filled 5f levels of plutonium too high and the empty ones too low, so the real gap may be much wider than r²SCAN's.", "Its band edges weren't searched for again with spin–orbit coupling, so its gap with that may be too wide."]}, "run_times": {"relaxation_and_ground_state": ["The learned potential PET-OMat, first guess at the structure, which DFT may not use (16 atoms): 12 s on 4 vCPUs (Intel Xeon).", "r²SCAN+rVV10 single point (16 atoms, 3×3×3 k-mesh, spin-polarised): 3.2 min on 4 vCPUs (Intel Xeon).", "r²SCAN+rVV10 single point, 13 runs (spin-polarised): from 21 s (16 atoms, 128 k-points, light settings) to 9.1 min (16 atoms, 105 k-points) on 16 vCPUs, summing to 42 min.", "r²SCAN+rVV10 relaxation, 4 runs (spin-polarised): from 3.5 min (16 atoms, 98 k-points, 6 steps) to 6.1 min (32 atoms, 24 k-points, 4 steps) on 16 vCPUs, summing to 20 min.", "r²SCAN+rVV10 single point with band energies, 3 runs (32 atoms, spin-polarised): from 6.0 min (18 k-points, bands at 11 k-points) to 14 min (64 k-points, bands at 63 k-points) on 16 vCPUs (Intel Xeon), summing to 28 min.", "r²SCAN+rVV10+SOC single point with band energies (32 atoms, 18 k-points, bands at 11 k-points): 26 min on 16 vCPUs (Intel Xeon).", "Together these used 31 vCPU-hours."]}}